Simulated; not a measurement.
{"formula": "Cu2ZnSiSe2S2", "space_group": "C2", "property": "point defect", "of": {"defect": "Cu vacancy"}, "method": {"name": "r²SCAN supercell at one k-point, searched from several starting structures in PBEsol, corrected for its size, and set against HSE06's band edges", "program": "VASP 6.6.1, with our DFT code for the band edges and the permittivity, and pydefect 0.10.1 for the correction"}, "notes": ["Charges from +1 to −1 were calculated, in a supercell of 48 atoms whose images lie 10.1 Å apart. There, at one mean-value k-point, away from Γ, VASP relaxed six defect structures with PBEsol, and then, with r²SCAN, the best at each charge that the defect held. A relaxation stops, often at its first step in the second functional, once it is predicted to gain under 4 meV more in the first or 8 meV in the second, and that gain is counted. One that runs out of steps may have up to 50 meV left. The size correction (after Kumagai and Oba) uses a static permittivity of 9.2 to 10.2 by axis.", "The remaining notes are on the crystal's structure and ground state.", "r²SCAN puts Cu's and Ag's filled d levels too high, so such a compound's gap is typically 0.6 to 1.1 eV too narrow, and can close."], "values": {"host_band_gap_eV": 2.06, "stable_charges": [0, -1], "transition_levels": [{"charges": "0/-1", "above_valence_band_eV": 0.11, "below_conduction_band_eV": 1.95, "kind": "shallow acceptor"}], "formation_energy_with_fermi_level_at_valence_band_top_eV": {"0": 0.95, "-1": 1.06}, "formation_energy_with_fermi_level_in_mid_gap_eV": 0.04, "growth_for_these_energies": {"favours_the_defect": "most", "chemical_potentials_from_elements_at_0_K_eV": {"Cu": -0.02}, "in_equilibrium_with": ["the phases into which the crystal would decompose, in its place", "solid Cu₄Si from our own calculations", "solid Cu₃SiSe₄ from OQMD", "solid SiSe₂ (structure by analogy)"]}}, "structure": {"cell": {"a": 12.006, "b": 5.363, "c": 5.373, "beta": 116.04}, "sites": [["Cu", "4c", 0.2502, 0, 0.2811], ["Zn", "2a", 0, 0.4911, 0], ["Si", "2b", 0, 0.0148, 0.5], ["Se", "4c", 0.1277, 0.7682, 0.8631], ["S", "4c", 0.1204, 0.2381, 0.3859]], "relaxed_in": "r²SCAN", "starting_structure": "a calculated one from the Open Quantum Materials Database"}, "ground_state": {"method": "r²SCAN", "program": "our DFT code", "energy_above_hull_meV_per_atom": 10, "magnetic_order": "none"}, "notes_on_the_results": {"notes": ["Aligned by the mean electrostatic potential, HSE06's valence-band top lies 0.66 eV below r²SCAN's, and its conduction-band bottom 0.15 eV above r²SCAN's, whose gap is 1.25 eV with the supercell's settings. Unless it is said below, a deep level stays put while those edges move, so its depth changes by that edge's shift.", "The level (0/−1) is shallow: no deeper state of its hole was found by a search that began in PBEsol, and a hydrogen-like model with a calculated band mass of 0.76 free-electron masses binds it by roughly 0.11 eV.", "At a charge of −1, its 2 nearest S (at first 2.27 Å away) move about 0.05 Å inwards, and its 2 nearest Se (at first 2.42 Å away) move about 0.1 Å inwards.", "These energies put the crystal 10 meV per atom above its competing phases of other formulas, which is within the functional's error, so it is taken as level with them, which narrows the chemical potentials' range or fixes them.", "With the Fermi level less than 0.99 eV below the conduction-band bottom its energy is below zero, so it would form until it had pushed the Fermi level back."], "on_the_method": {"known_error": "This sort of defect wasn't checked systematically, but donors' levels deeper than 0.1 eV were 0.4 eV from measured ones on average, and anion vacancies' 0.6 eV; formation energies were 0.5 eV off for Schottky and Frenkel pairs, nearly all in halides, and a like calculation of neutral oxygen vacancies was 0.8 eV off."}}, "run_times": {"this_property": ["Our DFT code, r²SCAN single point (8 atoms, 60 k-points): 18 s on 4 vCPUs (AMD EPYC 7R13).", "Our DFT code, HSE06 single point with band energies (8 atoms, 5×5×5 k-mesh, bands at 2 k-points): 68 s on 16 vCPUs (AMD EPYC).", "Our DFT code, r²SCAN single point with band energies (8 atoms, 128 k-points, bands at 4 k-points): 18 s on 4 vCPUs (Intel Xeon 6975P-C).", "Our DFT code, r²SCAN DFPT Γ-point phonons, permittivity and Born charges with their ground state (8 atoms, 128 k-points, further k-points of its own for the field's response): 6 s on one H100 GPU.", "pydefect, finite-size charge corrections, 5 runs: 2 to 3 s each on 4 vCPUs (Intel Xeon), summing to 11 s.", "Its runs, timed or not, include those on the perfect crystal, and any on an element, but not those behind its hull of competing phases."]}}